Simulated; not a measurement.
{"formula": "Ba2CaMg3F12", "space_group": "R-3m", "property": "Bader charges", "method": {"name": "r²SCAN, with Bader's analysis of the density", "program": "our DFT code", "known_error": "In our tests on over 100 crystals, our DFT code's and VASP's mean charges of an element differed by 0.01 e in the median, and by about 0.3 e at most, in perchlorates, where our DFT code's match a calculation with all the electrons."}, "notes": ["A Bader charge is not an oxidation state: in a salt it's usually smaller, and in an alloy it also counts how the atoms share the space.", "Our own script averages the atoms' charges, and gives any maximum of the density on a bond between two like atoms of a non-metal or metalloid to those atoms.", "The remaining notes are on the crystal's structure and ground state.", "The gap of a halide in r²SCAN is typically 25 to 35% too narrow, by our tests."], "structure": {"cell": {"a": 7.183, "c": 16.701}, "sites": [["Ba", "6c", 0, 0, 0.3885], ["Ca", "3a", 0, 0, 0], ["Mg", "9d", 0.5, 0, 0.5], ["F", "18h", 0.1334, 0.8666, 0.1444], ["F", "18h", 0.1486, 0.8514, 0.7146]], "relaxed_in": "r²SCAN", "starting_structure": "a calculated one from the Alexandria database"}, "values": {"mean_charges_e": {"Ba": 1.74, "Ca": 1.73, "Mg": 1.79, "F": -0.88}, "mean_basin_volumes_Å3": {"Ba": 25.3, "Ca": 12.3, "Mg": 4.3, "F": 14.4}}, "ground_state": {"method": "r²SCAN", "program": "our DFT code", "energy_above_hull_meV_per_atom": 88, "magnetic_order": "none"}, "run_times": {"this_property": ["Our DFT code, r²SCAN single point with Bader charges (18 atoms, 196 k-points): 21 s on 4 vCPUs (AMD EPYC)."]}}